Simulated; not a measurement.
{"formula": "CaV1.75Sc0.25O4", "space_group": "P2_1/c", "property": "random alloy", "of": {"alloy": "Ca(V1-xScx)2O4", "x": 0.125}, "method": {"name": "r²SCAN+U (U = 1 eV on V) on a special quasirandom cell of 56 atoms, at 0 K and without the entropy of mixing; the gap is HSE06's without spin–orbit coupling, from that cell's highest filled level to its lowest empty one", "program": "The DFT code, and icet 4.0 for the arrangement", "known_error": "In our tests on seven magnetic oxides of Ti or V, HSE06's gap was 0.9 to 2.2 eV wider than the measured one."}, "notes": ["The gap is that of one small arrangement, whose outermost levels may lie on a few atoms, so it can differ in a larger cell.", "In our tests two codes' mixing energies differed by up to 1.3 meV per atom, which here would be 0.04 eV in the interaction parameter.", "r²SCAN+U can choose the wrong magnetic order for an end member, or give one to a crystal that really has none.", "The cell holds only 2 Sc atoms, so it is a rough stand-in for a random alloy.", "The distances are means over each shared site's 6 nearest atoms.", "Sc could take 2 kinds of site, and which it prefers wasn't sought.", "The formation energy is relative to fcc Ca, V's fitted energy, hcp Sc (ferromagnetic in r²SCAN, unlike the real metal; the moments lower that metal by about 40 meV per Sc atom) and O₂'s fitted energy."], "values": {"band_gap_eV": 2.75, "mixing_energy_meV_per_atom": 6.5, "interaction_parameter_eV_per_shared_site": 0.207, "formation_energy_eV_per_atom": -2.925, "net_spin_moment_μB_per_atom": null, "mean_sizes_of_spin_moments_in_atomic_spheres_μB": {"V": 1.5}, "density_g_per_cm3": 4.52, "volume_Å3_per_atom": 10.74, "volume_above_vegards_law_percent": 0.0, "mean_nearest_neighbour_distances_Å": {"V–O": 2.04, "Sc–O": 2.1}}, "structure": {"cell": {"a": 3.036, "b": 10.729, "c": 9.229, "beta": 90.57}, "sites": [["Ca", "4e", 0.247, 0.1538, 0.2454], [{"V": 0.875, "Sc": 0.125}, "4e", 0.2536, 0.1122, 0.568], [{"V": 0.875, "Sc": 0.125}, "4e", 0.2525, 0.6047, 0.5801], ["O", "4e", 0.2429, 0.2186, 0.9786], ["O", "4e", 0.2467, 0.5727, 0.0808], ["O", "4e", 0.251, 0.5251, 0.3821], ["O", "4e", 0.2604, 0.6647, 0.7897]], "relaxed_in": "r²SCAN+U", "starting_structure": "one between the relaxed CaV2O4 and CaSc2O4, both begun in the structure of CaV2O4, which is a measured one from the Crystallography Open Database"}, "ground_state": {"method": "r²SCAN+U", "program": "dft", "energy_above_hull_meV_per_atom": 6}, "notes_on_the_results": {"notes": ["The cell's spins were started in the antiferromagnetic order that was found for CaV2O4, with its ions' orbitals filled as in the end members. No other start was tried, so a lower state may exist, and a real alloy's spins may be disordered. The mixing energy is taken from each end member's own lowest state, which for CaSc2O4 has no moments.", "The cell's net moment of 0.07 μB per atom doesn't count as a value, since it depends on how this one arrangement shares the atoms between the two directions of spin.", "The structure is the supercell's average, in CaV2O4's symmetry, and the atoms lie up to 0.09 Å from its sites. A learned potential took the relaxation's first steps, and DFT finished it."]}, "run_times": {"this_property": ["The learned potential PET-OMat, first guess at the structure, which DFT may not use (28 atoms): 9 s on 4 vCPUs (Intel Xeon).", "r²SCAN+U single point, 123 runs (spin-polarised): from 12 s (28 atoms, 32 k-points) to 2.2 min (28 atoms, 56 k-points, light settings) on 16 vCPUs (AMD EPYC), summing to 84 min.", "r²SCAN+U single point, 7 runs (28 atoms): from 11 s (56 k-points, light settings) to 5.2 min (128 k-points, spin-polarised) on 4 vCPUs, summing to 11 min.", "r²SCAN+U single point, 4 runs (spin-polarised): from 4 s (28 atoms, 40 k-points) to 5 s (56 atoms, 72 k-points) on one H100 GPU, summing to 19 s.", "r²SCAN+U search for the lowest filling of the orbitals, 4 runs (spin-polarised, light settings): from 99 s (56 atoms, 4 k-points) to 5.2 min (28 atoms, 10 k-points) on 4 vCPUs, summing to 14 min.", "r²SCAN+U relaxation, 15 runs (spin-polarised): from 25 s (28 atoms, 144 k-points, 2 steps) to 2.9 min (56 atoms, 45 k-points, 9 steps) on 16 vCPUs, summing to 23 min.", "r²SCAN+U relaxation, 2 runs (spin-polarised): 2.5 min (56 atoms, 16 k-points, 10 steps) and 3.4 min (28 atoms, 40 k-points, 9 steps) on 4 vCPUs.", "r²SCAN+U single point, 2 runs (28 atoms, 56 k-points, spin-polarised, light settings): 64 to 85 s each on 16 vCPUs (AMD EPYC).", "r²SCAN+U single point with band energies, 3 runs (56 atoms, 72 k-points, spin-polarised): from 70 s (bands at 19 k-points) to 2.2 min (bands at 69 k-points) on 16 vCPUs (AMD EPYC), summing to 5.0 min.", "The learned potential PET-MAD, first guess at the structure, which DFT may not use (56 atoms): 15 s on 4 vCPUs (AMD EPYC).", "r²SCAN single point, 4 runs: from 6 s (28 atoms, 120 k-points) to 30 s (56 atoms, 60 k-points) on 16 vCPUs, summing to 90 s.", "r²SCAN relaxation, 2 runs (56 atoms): 18 s (16 k-points, 7 steps) and 20 s (8 k-points, 5 steps) on 16 vCPUs.", "r²SCAN single point with band energies, 2 runs (28 atoms, 120 k-points): 6 s (bands at 4 k-points) and 20 s (bands at 74 k-points) on 16 vCPUs.", "The learned potential PET-OMat, relaxations of the shaken end members, with the choice of their supercell (56 atoms): 65 s on 4 vCPUs (AMD EPYC).", "icet and the learned potential PET-OMat, search for a special quasirandom structure, and its relaxation to start DFT from (56 atoms): 64 s on 4 vCPUs (AMD EPYC).", "r²SCAN+U relaxation, unconverged (56 atoms, 18 k-points, spin-polarised, 7 steps): 5.5 min on 16 vCPUs (Intel Xeon).", "r²SCAN+U relaxation (56 atoms, 18 k-points, spin-polarised, 5 steps): 71 s on 16 vCPUs (AMD EPYC).", "r²SCAN+U single point (56 atoms, 64 k-points, spin-polarised): 2.2 min on 16 vCPUs (AMD EPYC).", "r²SCAN+U single point with band energies, 2 runs (56 atoms, 64 k-points, spin-polarised): 6.5 min (bands at 37 k-points) and 9.1 min (bands at 94 k-points) on 16 vCPUs (Intel Xeon).", "HSE06 single point (56 atoms, 12 k-points, spin-polarised): 2.1 min on 32 vCPUs (AMD EPYC).", "Together these used 41 vCPU-hours and 19 s of an H100.", "Its runs, timed or not, include those on its pure end members."]}}